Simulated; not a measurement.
{"film": "amorphous In–Ga–Zn oxide (In:Ga:Zn = 1:4:1)", "defect": "one H in an oxygen vacancy", "method": "Plane-wave PAW DFT in VASP 6.6.1, with the potentials In_d, Ga_d_GW, Zn, O and H, at 450 eV, in a periodic amorphous cell of about 72 metal atoms, made self-consistent at the one k-point (¼, ¼, ¼). Each run begins with a rough one in PBEsol, which in a charged cell gives a BRMIX warning, as it starts from neutral atoms. Every run is a single point at a structure that r²SCAN relaxed in our DFT code, in a cell that a learned potential had quenched. A defect's structure is a minimum from a search about one site. It needn't be the lowest there, nor its charge the stable one. The cell has one defect for about 100 O, and a uniform background cancels any charge. Its O are matched to the perfect film's by the least movement, which also names any vacant site, and a distance from the defect is from the nearest of that site and its H. r²SCAN and LAK are meta-GGAs, and HSE06 is a screened hybrid. A shift is a core electron's binding energy, as XPS sees it, less its element's mean in the perfect cell. An initial-state shift has no hole, and is that of the depth of r²SCAN's 1s level, for the metals too. A shift with the hole comes from the cost in total energy of taking an electron from one atom's O 1s, In 3d, Ga 2p or Zn 2p shell and out of the cell, while the valence electrons relax, without spin, and the atoms and the other core electrons are held. That cost less the 1s level's depth is set against its mean over eight O, or two atoms of that metal, drawn at random from the perfect cell, and the difference is added to the initial-state shift. A defect's cell is aligned with the perfect one on the levels of the half of the atoms that lie furthest from the defect. The atoms described are any hydroxyl's O, the nearest metal to any H on metal and, where electrons are trapped, the nearby metal or pair of metals whose spheres gain most s electrons in r²SCAN. Beside an H, those must also match the metals that hold the electrons in our DFT code. If that leaves no O or no metal, the most changed one is added, which is that within 4 Å whose 1s level the defect moves most, up or down. In, Ga and Zn count as bonded to O within 2.65, 2.35 and 2.5 Å, and to H within 2.45, 2.2 and 2.25, and H to O within 1.3.", "film's_making": "The film is modelled by 8 cubic, periodic and stoichiometric cells of 174 atoms, with no surface and no hydrogen of their own. A learned potential cooled each from a melt, at 10 K/ps from 1,900 to 700 K, at no pressure. r²SCAN relaxed the cells to zero pressure, though a cube keeps a shear stress of about 1 GPa, and aged them: it put a vacancy (neutral, and +2) or a proton at each O, or a hydride beside each metal atom, relaxed, undid that and relaxed again, and kept any form that was over 0.04 eV lower with no O–O or metal–metal bond. A wider search can still find lower ones. A sputtered or ALD film isn't made so, and its structure may differ.", "known_errors": "An initial-state shift can have the wrong sign beside a defect: in our first 450 or so defects, r²SCAN's hole added 0.4 to 1.0 eV at a hydroxyl, and took 0.3 to 1.0 eV from a metal with trapped electrons, 0.2 ± 0.1 from a hydride's metal and 0.1 ± 0.2 from an O beside a vacancy. Beside a charged defect that was alone, with no free carriers, the shifts would be roughly 0.2 eV higher for each positive charge and lower for each negative one, which can be 100% of them, and that isn't added. The few drawn atoms leave the zero of the shifts with a hole unsure by about 0.04 eV, or 8% of a shift of 0.5 eV. In five defects' cells, a cutoff of 600 eV or four k-points moved r²SCAN's shifts by at most 0.01 eV, or 2% of their mean size. Between gases, such shifts were within about 5% of those of PySCF with all electrons, though each metal had only two or three gases. No larger cell was tried, and no second code has repeated a film.", "lab_check": "Against hydroxyls' measured O 1s shifts in eight crystalline hydroxides and oxyhydroxides, r²SCAN's were 14% (0.16 eV) off on average, mostly too small, which passes our bar of 25%. LAK's and HSE06's were 12% off. In amorphous InGaZnO₄, ZnGa₂O₄ and ZnAl₂O₄, seven separations of O 1s from a metal's line, less the same in that metal's own oxide, were 92% (0.23 eV) off in r²SCAN, which misses that bar, though the sources themselves scatter by 0.1 to 0.3 eV. The shifts of metal–metal bonds in GaSe and InSe had the right sign and were 33% too small, but are too few for a test. No shift at a vacancy or a hydride was checked.", "series": "XPS shifts: single H atoms in oxygen vacancies in amorphous In–Ga–Zn oxide (In:Ga:Zn = 1:4:1)", "cell": {"name": "cell 6, site 145", "atoms_with_no_defect": "In12 Ga48 Zn12 O102", "side_Å": 13.08, "film's_density_g/cm³": 5.53}, "charge": "−1", "hydrogen_is": "H on metal", "metals_about_the_vacant_site_in_the_perfect_film": "Ga3", "atoms_within_4_Å_of_the_defect_or_described_below,_by_their_numbers_in_this_cell,_xyz_in_Å": "the vacant site: -0.61 0.07 -0.45; H 173: 0.00 0.00 0.00; Ga 42: -0.62 -1.45 -0.20; O 164: -2.22 -0.95 -1.07; Ga 35: 0.19 1.88 -1.00; Ga 21: -2.96 0.56 -0.19; O 137: -2.27 2.00 0.76; O 95: 1.99 1.68 -1.24; O 106: 0.52 -2.71 -0.98; O 117: -2.72 -0.32 1.68; O 115: 3.03 0.04 0.76; O 123: -0.26 2.05 -2.89; O 168: -1.40 -2.79 0.89; O 163: -3.17 1.48 -1.90; O 83: 0.95 -0.93 -3.14; Ga 23: 2.72 1.80 0.46; O 172: 1.20 -2.24 2.11; O 85: 0.28 0.04 3.47; O 86: 1.87 2.39 2.04; Ga 47: 0.23 0.60 -4.01; Ga 32: -2.56 1.39 2.48; In 0: -1.42 3.77 0.00; Ga 19: -3.43 -2.14 -1.87; In 9: 0.89 -3.80 0.82", "about_this_form": ["A wider search in r²SCAN has since found a lower form at this site and charge.", "Its H is bonded as at charge +1, and metals nearby trap the two further electrons. Except in Ga-rich films with no In, such forms nearly always lie over their site's form at +1 in HSE06, even with the Fermi level at the conduction edge."], "atoms": [{"line": "O 1s of atom 123", "is": "the most changed O within 4 Å", "neighbours_(and_how_many_O_each_metal_has)": "Ga at 1.88 Å (4 O), Ga at 1.90 Å (4 O), Ga at 1.95 Å (2 O)", "from_the_defect_Å": 3.16, "in_the_perfect_film": "Ga at 1.84 Å (5 O), Ga at 1.85 Å (5 O), Ga at 1.98 Å (4 O)", "moved_from_there_Å": 0.12, "initial-state_shift_in_r²SCAN_eV": 0.3, "of_which_the_change_from_the_perfect_film_eV": 0.69, "shift_with_the_hole_eV": {"r²SCAN": 0.15, "LAK": 0.12, "HSE06": 0.16}}, {"line": "Ga 2p of atom 42", "is": "the nearest metal to an H on metal", "neighbours": "O at 1.87, 1.88 and 1.90 Å; H at 1.59 Å; nearest metal In at 2.97 Å", "from_the_defect_Å": 1.54, "in_the_perfect_film": "O at 1.82, 1.85, 1.88 and 1.88 Å; nearest metal Zn at 2.81 Å", "moved_from_there_Å": 0.52, "initial-state_shift_in_r²SCAN_eV": 0.07, "of_which_the_change_from_the_perfect_film_eV": 0.19, "shift_with_the_hole_eV": {"r²SCAN": -0.24, "LAK": -0.24, "HSE06": -0.26}}, {"line": "Ga 2p of atom 35", "is": "a metal with a share of the trapped electrons", "neighbours": "O at 1.83 and 1.95 Å; H at 2.14 Å; nearest metal In at 2.68 Å", "from_the_defect_Å": 2.06, "in_the_perfect_film": "O at 1.80, 1.85, 1.88 and 1.98 Å; nearest metal Ga at 2.89 Å", "moved_from_there_Å": 1.2, "s_electrons_gained_in_r²SCAN": 0.24, "initial-state_shift_in_r²SCAN_eV": 0.22, "of_which_the_change_from_the_perfect_film_eV": 0.45, "shift_with_the_hole_eV": {"r²SCAN": -0.36, "LAK": -0.38, "HSE06": -0.36}}], "other_atoms_within_4_Å": {"columns": "the atom (and its neighbours), its distance from the defect in Å, its initial-state shift in r²SCAN, and the change in that from the perfect film, in eV", "rows": ["O 164 (Ga3) 2.00 0.08 0.32", "Ga 21 (5 O, was 6 O) 2.41 0.01 0.18", "O 137 (InGa2) 2.82 -0.62 -0.32", "O 95 (Ga2Zn, was Ga3) 2.88 -0.39 0.11", "O 106 (In2Ga) 2.92 -0.35 -0.18", "O 117 (Ga3) 3.02 -0.20 0.15", "O 115 (InGa2, was Ga2) 3.13 -0.48 -0.36", "O 168 (InGa2Zn) 3.25 -0.16 -0.13", "O 163 (InGa2) 3.26 -0.50 -0.01", "O 83 (InGa2, was Ga3) 3.27 -0.20 -0.29", "Ga 23 (4 O) 3.30 -0.20 0.11", "O 172 (In3) 3.31 -0.73 0.06", "O 85 (InGaZn) 3.48 -1.17 -0.07", "O 86 (Ga2Zn) 3.65 -0.03 0.01", "Ga 47 (4 O, was 5 O) 3.70 0.07 0.17", "Ga 32 (4 O) 3.76 -0.08 0.01", "In 0 (4 O) 3.81 0.01 -0.19", "Ga 19 (5 O, was 4 O) 3.86 0.07 0.18", "In 9 (6 O) 3.98 -0.34 -0.01"]}, "initial-state_shifts_in_r²SCAN_of_the_cell's_101_O": {"mean_change_from_the_perfect_film_of_the_13_within_4_Å_eV": 0.0, "greatest_eV": {"here": 0.87, "at_the_same_sites_in_the_perfect_film": 0.88}, "number_over_+0.8_eV": {"here": 1, "at_the_same_sites_in_the_perfect_film": 1}}, "rough_addition_to_the_shifts_beside_the_defect_if_it_were_alone,_with_no_background_or_free_carriers,_as_a_point_charge_in_the_film's_calculated_static_permittivity_eV": -0.22, "mean_seconds_for_one_hole_on_16_vCPUs,_with_the_last_two_starting_from_r²SCAN's_orbitals": {"the start in PBEsol": 278, "r²SCAN": 463, "LAK": 451, "HSE06": 3015}, "run_times": ["r²SCAN ground state, with core levels and field gradients, in VASP, 2 runs (174 atoms): 579 to 789 s each on 16 vCPUs (AMD EPYC, Intel Xeon).", "single points with a core hole in r²SCAN, then LAK, then HSE06, in VASP, 3 runs (174 atoms): 3,752 to 4,825 s each on 16 vCPUs (AMD EPYC, Intel Xeon).", "LAK ground state, with core levels and field gradients, in VASP (174 atoms): 684 s on 16 vCPUs (Intel Xeon).", "HSE06 ground state, with core levels and field gradients, in VASP (174 atoms): 3,916 s on 16 vCPUs (AMD EPYC)."]}